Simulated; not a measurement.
{"material": "GaN with Li on 8.33% of the cation sites and Ta on 8.33% of the cation sites, stress-free", "series": ["GaN with 4 Li on cation sites and 4 X on cation sites, in a cell of 48 formula units, stress-free: the element X changes", "GaN with n Li on cation sites and n Ta on cation sites, in a cell of 48 formula units, stress-free: the number n changes"], "method": "Plane-wave PAW DFT in our DFT code, with static nuclei, in a neutral periodic cell of 48 formula units, Ga40Li4Ta4N48. Structures were searched with the learned potential PET-MAD, which also proposed the steps, and relaxed on r²SCAN+rVV10's forces at the k-point (¼, ¼, ¼). Values in r²SCAN, PBEsol and LDA are each relaxed again in that functional, on its own lattice, and HSE06's are single points on the r²SCAN+rVV10 structures. Energies, gaps and charges are taken on four k-points that include Γ, after a search for lower electronic states, which also tries spin in the main method, and in the others if the gap is narrow. A gap is between the last filled and the first empty level there, a defect's included. The smooth cutoff is centred at 570 eV, or 510 eV in HSE06. The cell's size and c/a are free, and it keeps its hexagonal or cubic shape. The cations are in one fixed quasi-random arrangement. Coordinations are Hoppe's effective ones, with their weighted bond lengths. The layered structure is the wurtzite's own cell, relaxed with each column's mean buckling held at zero, so it needn't be a minimum. Rock salt and zinc blende have a quasi-random arrangement of their own. Two cells' levels are lined up by the mean electrostatic potential at their N atoms. There is no vibrational, surface or interface energy.", "known_errors": ["The checks against measurements give mean differences, for r²SCAN+rVV10 unless another method is named. Our marks were set beforehand. A value's is in brackets, and changes between compositions or stresses have to be within 50% of their size, with 80% going the right way.", "The lattice constant a, against AlScN and GaScN films: 0.8% off on 13 values (mark 1%); the changes are 31% off; 9 of 9 go the right way. This met our marks.", "The ratio c/a, against AlScN, AlBN, GaScN and ZnMgO films: 0.9% off on 20 values (mark 1.5%); the changes are 33% off; 12 of 12 go the right way. This met our marks.", "The HSE06 gap, against AlScN, AlBN, AlYN and ZnMgO films: 12% off on 13 values (mark 10%); the changes are 39% off; 7 of 8 go the right way. This missed our marks.", "The dopant's share past which rock salt is lower than wurtzite, against where it first appears in films: 33% off on 4 values (mark 25%). This missed our marks. It's 49% against 35 to 40% in AlScN, 37% against 58% in ZnMgO, and 19% against 30% in AlCrN.", "Other dopants weren't checked, nor the effects of vacancies or strain.", "VASP's r²SCAN+rVV10 differs by 1% on 7 energies (of 339 meV per formula unit on average).", "In undoped crystals, on 33 energies (of 350 meV per formula unit on average), the differences from the RPA are 3% for r²SCAN+rVV10, 5% for r²SCAN, 9% for PBEsol, 6% for LDA and 4% for HSE06.", "A doped cell's stress-free phases are searched twice, the second time harder. So a lower form may remain.", "Another quasi-random arrangement of the dopants changed 36 energies between phases by 5% on average, and 27 meV per formula unit at most."], "energy_over_the_wurtzite_phase_meV_per_formula_unit": {"layered hexagonal (held flat)": {"r²SCAN+rVV10": 263.0, "r²SCAN": 271.5, "PBEsol": 247.8, "LDA": 254.3, "HSE06": 266.6, "methods_agree_on_the_sign": "yes"}, "rock salt": {"r²SCAN+rVV10": 534.2, "r²SCAN": 588.5, "PBEsol": 506.5, "LDA": 511.6, "HSE06": 590.3, "methods_agree_on_the_sign": "yes"}, "zinc blende": {"r²SCAN+rVV10": -19.7, "r²SCAN": -19.2, "PBEsol": -19.7, "LDA": -21.7, "HSE06": -14.2, "methods_agree_on_the_sign": "yes"}}, "lowest_of_these": {"r²SCAN+rVV10": "zinc blende", "r²SCAN": "zinc blende", "PBEsol": "zinc blende", "LDA": "zinc blende", "HSE06": "zinc blende"}, "changes": {"from": "GaN, stress-free", "the layered hexagonal (held flat) phase's energy over the wurtzite phase's, in meV per formula unit": {"r²SCAN+rVV10": -227.2, "r²SCAN": -223.9, "PBEsol": -220.3, "LDA": -232.7, "HSE06": -223.1, "methods_agree_on_the_sign": "yes"}, "the rock salt phase's energy over the wurtzite phase's, in meV per formula unit": {"r²SCAN+rVV10": -357.1, "r²SCAN": -358.6, "PBEsol": -354.0, "LDA": -369.0, "HSE06": -364.8, "methods_agree_on_the_sign": "yes"}, "the zinc blende phase's energy over the wurtzite phase's, in meV per formula unit": {"r²SCAN+rVV10": -33.4, "r²SCAN": -33.2, "PBEsol": -31.3, "LDA": -32.5, "HSE06": -33.1, "methods_agree_on_the_sign": "yes"}, "the wurtzite phase's gap, in eV": {"r²SCAN+rVV10": -0.98, "r²SCAN": -0.94, "PBEsol": -0.78, "LDA": -1.09, "HSE06": -1.13, "methods_agree_on_the_sign": "yes"}, "the wurtzite phase's last filled and first empty levels, in eV": {"HSE06": [0.57, -0.56]}}, "phases": {"wurtzite": {"search": "PET-MAD relaxed 51 starts, of which 51 kept this phase, and r²SCAN+rVV10 refined 2.", "r²SCAN+rVV10": {"a_A": 3.218, "c_A": 5.167, "c_over_a": 1.606, "mean_u": 0.3846, "least_and_most_buckling_of_a_column_A": [0.18, 0.68], "volume_per_cation_site_A3": 23.16, "by_element": {"Ga": {"coordination": 3.8, "bond_A": 1.939, "bader_charge_e": 1.66}, "Li": {"coordination": 3.7, "bond_A": 2.031, "bader_charge_e": 0.88}, "Ta": {"coordination": 4.0, "bond_A": 1.958, "bader_charge_e": 2.52}, "N": {"coordination": 3.9, "bond_A": 1.951, "bader_charge_e": -1.67}}}, "r²SCAN": {"a_A": 3.225, "c_A": 5.182}, "PBEsol": {"a_A": 3.223, "c_A": 5.178}, "LDA": {"a_A": 3.192, "c_A": 5.13}, "gap_eV": {"r²SCAN+rVV10": 1.39, "r²SCAN": 1.42, "PBEsol": 1.11, "LDA": 1.04, "HSE06": 2.13}}, "layered hexagonal (held flat)": {"r²SCAN+rVV10": {"a_A": 3.332, "c_A": 4.659, "c_over_a": 1.398, "mean_u": 0.5, "least_and_most_buckling_of_a_column_A": [0.0, 0.0], "volume_per_cation_site_A3": 22.4, "by_element": {"Ga": {"coordination": 3.7, "bond_A": 1.953, "bader_charge_e": 1.69}, "Li": {"coordination": 3.6, "bond_A": 2.039, "bader_charge_e": 0.88}, "Ta": {"coordination": 4.2, "bond_A": 1.979, "bader_charge_e": 2.56}, "N": {"coordination": 3.8, "bond_A": 1.962, "bader_charge_e": -1.7}}}, "r²SCAN": {"a_A": 3.335, "c_A": 4.688}, "PBEsol": {"a_A": 3.339, "c_A": 4.665}, "LDA": {"a_A": 3.309, "c_A": 4.623}, "gap_eV": {"r²SCAN+rVV10": 1.52, "r²SCAN": 1.52, "PBEsol": 1.18, "LDA": 1.19, "HSE06": 2.27}, "last_filled_and_first_empty_levels'_shifts_from_the_wurtzite_phase_eV": {"HSE06": [0.32, 0.46]}}, "rock salt": {"search": "PET-MAD relaxed 51 starts, of which 51 kept this phase, and r²SCAN+rVV10 refined 2.", "r²SCAN+rVV10": {"a_A": 4.239, "volume_per_cation_site_A3": 19.05, "by_element": {"Ga": {"coordination": 5.8, "bond_A": 2.102, "bader_charge_e": 1.75}, "Ta": {"coordination": 5.6, "bond_A": 2.075, "bader_charge_e": 2.65}, "Li": {"coordination": 5.9, "bond_A": 2.217, "bader_charge_e": 0.89}, "N": {"coordination": 5.8, "bond_A": 2.108, "bader_charge_e": -1.75}}}, "r²SCAN": {"a_A": 4.249}, "PBEsol": {"a_A": 4.249}, "LDA": {"a_A": 4.211}, "gap_eV": {"r²SCAN+rVV10": 2.02, "r²SCAN": 2.02, "PBEsol": 1.47, "LDA": 1.51, "HSE06": 2.77}, "last_filled_and_first_empty_levels'_shifts_from_the_wurtzite_phase_eV": {"HSE06": [-0.39, 0.25]}}, "zinc blende": {"search": "PET-MAD relaxed 51 starts, of which 51 kept this phase, and r²SCAN+rVV10 refined 2.", "r²SCAN+rVV10": {"a_A": 4.522, "volume_per_cation_site_A3": 23.12, "by_element": {"Ga": {"coordination": 3.9, "bond_A": 1.943, "bader_charge_e": 1.64}, "Ta": {"coordination": 3.9, "bond_A": 1.939, "bader_charge_e": 2.48}, "Li": {"coordination": 3.8, "bond_A": 2.026, "bader_charge_e": 0.87}, "N": {"coordination": 3.9, "bond_A": 1.952, "bader_charge_e": -1.65}}}, "r²SCAN": {"a_A": 4.533}, "PBEsol": {"a_A": 4.53}, "LDA": {"a_A": 4.488}, "gap_eV": {"r²SCAN+rVV10": 1.23, "r²SCAN": 1.23, "PBEsol": 0.83, "LDA": 0.87, "HSE06": 1.99}, "last_filled_and_first_empty_levels'_shifts_from_the_wurtzite_phase_eV": {"HSE06": [0.46, 0.32]}}}, "r²SCAN+rVV10_structure_of_the_wurtzite_phase": {"cell_A": [[9.653, 0.0, 0.0], [0.0, 11.147, 0.0], [0.0, 0.0, 10.333]], "fractional_positions": {"Ga": "0.9972 0.9985 0.9989; 0.1683 0.2461 0.9976; 0.0048 0.1612 0.2537; 0.1636 0.4052 0.2533; 0.0031 0.9976 0.5054; 0.1693 0.2397 0.5066; 0.0006 0.1654 0.7517; 0.1679 0.4136 0.7484; 0.0031 0.5010 0.9927; 0.1620 0.7561 0.9917; 0.9997 0.6703 0.2607; 0.1662 0.9256 0.2588; 0.9985 0.5024 0.5104; 0.1633 0.7602 0.5097; 0.0029 0.6698 0.7495; 0.1710 0.9188 0.7491; 0.3370 0.9992 0.9971; 0.5025 0.2480 0.9952; 0.3337 0.1646 0.2535; 0.4973 0.4028 0.2526; 0.4985 0.2385 0.5103; 0.3381 0.1620 0.7494; 0.3348 0.4947 0.9910; 0.5018 0.7568 0.9818; 0.5024 0.9326 0.2579; 0.4953 0.7644 0.5105; 0.4972 0.9201 0.7505; 0.8304 0.2443 0.9920; 0.6625 0.1591 0.2518; 0.6651 0.9985 0.5051; 0.8331 0.2405 0.5070; 0.6622 0.1664 0.7544; 0.8326 0.4154 0.7517; 0.6614 0.4975 0.9783; 0.8352 0.7554 0.9920; 0.8316 0.9275 0.2545; 0.6674 0.4978 0.5140; 0.8384 0.7566 0.5087; 0.6665 0.6690 0.7461; 0.8330 0.9202 0.7558", "Li": "0.3330 0.0023 0.5034; 0.5008 0.4130 0.7487; 0.3340 0.6697 0.7394; 0.6669 0.0005 0.9980", "Ta": "0.3288 0.6677 0.2192; 0.3319 0.5006 0.4942; 0.8353 0.4136 0.2472; 0.6697 0.6695 0.2506", "N": "0.9995 0.0007 0.1896; 0.1644 0.2472 0.1879; 0.9999 0.1660 0.4406; 0.1593 0.4161 0.4409; 0.9997 0.0022 0.6921; 0.1663 0.2488 0.6928; 0.0003 0.1671 0.9414; 0.1671 0.4159 0.9402; 0.0018 0.5004 0.1918; 0.1570 0.7538 0.1942; 0.9985 0.6643 0.4445; 0.1588 0.9145 0.4389; 0.0004 0.4991 0.6950; 0.1614 0.7536 0.6925; 0.0008 0.6652 0.9424; 0.1658 0.9189 0.9429; 0.3322 0.9996 0.1895; 0.5017 0.2457 0.1887; 0.3331 0.1801 0.4346; 0.5069 0.4178 0.4407; 0.3322 0.9998 0.6966; 0.5001 0.2436 0.6907; 0.3334 0.1673 0.9423; 0.4971 0.4165 0.9514; 0.3298 0.4923 0.2056; 0.5054 0.7550 0.1968; 0.3332 0.6702 0.4241; 0.5074 0.9160 0.4387; 0.3214 0.4984 0.6709; 0.5069 0.7527 0.6907; 0.3325 0.6655 0.9996; 0.4945 0.9150 0.9380; 0.6686 0.0003 0.1942; 0.8353 0.2497 0.1921; 0.6684 0.1673 0.4400; 0.8352 0.4147 0.4349; 0.6696 0.0009 0.6916; 0.8350 0.2510 0.6918; 0.6669 0.1741 0.9387; 0.8355 0.4175 0.9466; 0.6653 0.4992 0.1937; 0.8354 0.7506 0.1924; 0.6715 0.6644 0.4359; 0.8348 0.9172 0.4423; 0.6770 0.5043 0.6933; 0.8351 0.7515 0.6932; 0.6680 0.6665 0.9441; 0.8409 0.9138 0.9398"}}, "run_times": ["one phase's search with PET-MAD, and its r²SCAN+rVV10 relaxations in our DFT code, 6 runs (96 atoms): 122 to 351 s each on 8 vCPUs (AMD EPYC, AMD EPYC 9755, Intel Xeon).", "one route's r²SCAN+rVV10 relaxations and elastic bands in our DFT code, with starts and steps from PET-MAD (96 atoms): 927 s on 8 vCPUs (AMD EPYC 9755).", "r²SCAN+rVV10 single points in our DFT code, with a search for lower electronic states and Bader charges (96 atoms): 1,380 s on 8 vCPUs (AMD EPYC 9755).", "the phases, bands and saddle relaxed again in r²SCAN, in our DFT code, with steps from PET-MAD (96 atoms): 726 s on 8 vCPUs (AMD EPYC 9755).", "r²SCAN single points in our DFT code, with a search for lower electronic states (96 atoms): 438 s on 8 vCPUs (AMD EPYC 9755).", "the phases, bands and saddle relaxed again in PBEsol, in our DFT code, with steps from PET-MAD (96 atoms): 671 s on 8 vCPUs (AMD EPYC 9755).", "PBEsol single points in our DFT code, with a search for lower electronic states (96 atoms): 118 s on 8 vCPUs (AMD EPYC 9755).", "the phases, bands and saddle relaxed again in LDA, in our DFT code, with steps from PET-MAD (96 atoms): 715 s on 8 vCPUs (AMD EPYC 9755).", "LDA single points in our DFT code, with a search for lower electronic states (96 atoms): 116 s on 8 vCPUs (AMD EPYC 9755).", "HSE06 single points in our DFT code, with a search for lower electronic states (96 atoms): 88 s on one H100."]}